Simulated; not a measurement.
{"formula": "Ba2SiS4", "space_group": "P2_1/m", "property": "refractive index and optical absorption", "method": {"name": "r²SCAN+rVV10 by independent particles, moved to HSE06's gap, without excitons, local fields, phonons or spin–orbit coupling", "program": "dft", "known_error": "In our tests on 54 crystals with direct gaps over 1.2 eV, it missed the refractive index measured below the gap by 3% on average, while Abbe numbers were about a quarter too high, and absorption near the edge was often only half the measured."}, "notes": ["Coordinates of k are in the reciprocal axes of the conventional cell.", "The remaining notes are on the crystal's structure and ground state.", "The gap in r²SCAN+rVV10 is typically 20 to 30% too narrow, by our tests."], "values": {"refractive_index_at_long_wavelengths": 2.16, "electronic_permittivity": 4.69, "refractive_index_at_589_nm": 2.24, "refractive_index_at_589_nm_by_polarisation": {"along b": 2.23, "at 33° from a": 2.23, "at 14° from c": 2.27}, "birefringence_at_long_wavelengths": 0.038, "birefringence_at_589_nm": 0.041, "abbe_number": 22, "onset_of_direct_absorption_at_1_per_μm_eV": 4.42, "onset_above_band_gap_eV": 0.3, "onset_of_direct_absorption_at_10_per_μm_eV": 4.76, "direct_absorption_at_589_nm_per_μm": 0, "efficiency_of_an_ideal_solar_cell_0.5_μm_thick_by_direct_absorption_percent": 0.0}, "structure": {"cell": {"a": 6.594, "b": 6.724, "c": 8.898, "beta": 109.3}, "sites": [["Ba", "2e", 0.2066, 0.25, 0.0381], ["Ba", "2e", 0.3025, 0.25, 0.5825], ["Si", "2e", 0.8028, 0.25, 0.2172], ["S", "2e", 0.59, 0.25, 0.3522], ["S", "2e", 0.6514, 0.25, 0.9636], ["S", "4f", -0.007, 0.4993, 0.722]], "relaxed_in": "r²SCAN+rVV10", "starting_structure": "a calculated one from the Alexandria database"}, "ground_state": {"method": "r²SCAN+rVV10", "program": "dft", "energy_above_hull_meV_per_atom": 0, "magnetic_order": "none"}, "notes_on_the_results": {"notes": ["Every transition is moved up by 0.62 eV, which makes the least direct gap 4.15 eV, as in HSE06. The band gap in HSE06 is 4.12 eV, and without phonons nothing is absorbed between the two.", "The transition across r²SCAN+rVV10's least direct gap, at a point near k = (0.27, 0, 0.1), is weak: its Kane energy 2|p|²/m is 0.21 eV, as a mean over polarisations. The first transition at that point whose mean Kane energy is 1 eV or more lies 0.83 eV higher.", "Some polarisation reaches 1 per μm at 4.20 eV, and at 4.58 eV all of them do, a spread of 0.38 eV. The first polarisation lies along b and the last nearly perpendicular to the bc plane, 90° apart.", "Up to 11 eV, the mean ε₂, smoothed, has a peak of 8.8 at 8.1 eV.", "The onsets share the error of HSE06's gap. In our tests on crystals other than halides to which it gave 4 to 6 eV, HSE06 missed 14 measured band gaps by 0.4 eV on average, nearly always too narrow, and 28 edges of absorption by as much, either way."]}, "run_times": {"this_property": ["HSE06 single point with band energies (14 atoms, 18 k-points, bands at 9 k-points): 24 s on 16 vCPUs (AMD EPYC).", "r²SCAN+rVV10 single point with independent-particle optics, 2 runs (14 atoms, 54 k-points): 27 s (1 k-point for the optics, 54 empty bands) and 11 min (88 empty bands) on 4 vCPUs (AMD EPYC).", "Together these used 53 vCPU-minutes."]}}